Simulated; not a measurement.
{"formula": "SmBO3", "space_group": "P-1", "property": "point defect", "of": {"defect": "F on O's site", "site": ["O", "2i", 0.0304, 0.0261, 0.7706]}, "method": {"name": "r²SCAN supercell at one k-point, searched from several starting structures in PBEsol, corrected for its size, and set against HSE06's band edges", "program": "VASP 6.6.1, with our DFT code for the band edges and the permittivity, and pydefect 0.10.1 for the correction"}, "notes": ["The remaining notes are on the crystal's structure and ground state.", "A measured crystal that otherwise matches it is reported with a distortion to a lower symmetry, which the calculated one lacks.", "A real form can lie above another if it is made at high pressure or temperature. DFT can also misrank two forms, as r²SCAN puts rutile above anatase, and hcp Co above bcc.", "Sm is calculated as trivalent, with its 4f electrons held in the core, so their moment and levels are left out. Its PAW file is pslibrary's, regenerated with an added f projector that was set by agreement with VASP.", "Sm's empty 4f level may really lie below the conduction band, and narrow the gap.", "The gap in r²SCAN is usually too narrow, unless a real 4f level lies inside it."], "caution": "Some of these results are doubtful; see the notes after them.", "values": {"stable_charges": null, "transition_levels": null, "formation_energy_with_fermi_level_at_valence_band_top_eV": null, "formation_energy_with_fermi_level_in_mid_gap_eV": null}, "structure": {"cell": {"a": 6.234, "b": 6.487, "c": 6.492, "alpha": 93.09, "beta": 107.91, "gamma": 107.44}, "sites": [["Sm", "2i", 0.0589, 0.3455, 0.271], ["Sm", "2i", 0.4377, 0.2178, 0.8133], ["B", "2i", 0.0228, 0.7861, 0.2405], ["B", "2i", 0.4905, 0.2712, 0.2763], ["O", "2i", 0.0304, 0.0261, 0.7706], ["O", "2i", 0.0891, 0.3636, 0.6464], ["O", "2i", 0.1499, 0.717, 0.1281], ["O", "2i", 0.3752, 0.3845, 0.1279], ["O", "2i", 0.3781, 0.8343, 0.7971], ["O", "2i", 0.4541, 0.2661, 0.4708]], "relaxed_in": "r²SCAN", "starting_structure": "a measured one from the Crystallography Open Database"}, "ground_state": {"method": "r²SCAN", "program": "our DFT code", "energy_above_hull_meV_per_atom": 10, "magnetic_order_without_4f_moments": "none"}, "notes_on_the_results": {"notes": ["Charges from +1 to −3 were calculated, in a supercell of 100 atoms whose images lie 10.3 Å apart. There, at one mean-value k-point, away from Γ, VASP relaxed 21 defect structures with PBEsol, and then, with r²SCAN, the best at each charge that the defect held. A relaxation stops, often at its first step in the second functional, once it is predicted to gain under 4 meV more in the first or 8 meV in the second, and that gain is counted. One that runs out of steps may have up to 50 meV left. The size correction (after Kumagai and Oba) uses a static permittivity of 9.7 to 14.3 by axis. Of three sites it is on the one that is lowest at a charge of +1, by 0.31 and 0.35 eV in PBEsol. Its other charges were started only there, and on another site its levels may differ. Of the six sites that O has, only three were calculated.", "The band edges are HSE06's, by our DFT code, 7.0 eV apart. Aligned by the mean electrostatic potential, HSE06's valence-band top lies 0.81 eV below r²SCAN's, and its conduction-band bottom 0.34 eV above r²SCAN's, whose gap is 5.82 eV with the supercell's settings. The 4f electrons of Sm are held in the core, so any band edge, level or trapping that they would bring is left out. Unless it is said below, a deep level stays put while those edges move, so its depth changes by that edge's shift.", "The defect's levels aren't settled, since at a charge of −1 a run didn't finish or didn't settle.", "The study goes on without counting those runs of the defect, so none of the numbers below is settled. As the Fermi level rises through the gap, the defect's charge goes from +1 to 0, then −1, then −2, then −3. (+1/0) lies 5.09 eV above the valence-band top and 1.87 eV below the conduction-band bottom: its electron traps itself on and around one B (one with 1 F and 2 O neighbours). That comes from the closed shell's own orbital, counted from the band edge, which avoids the self-interaction that spreads such a carrier. This level moves with that edge, so HSE06's shift is no part of its depth. In our tests an electron that spreads this far over its neighbours came out up to 1 eV deeper than in HSE06, where that charge often wasn't stable. (0/−1) isn't settled: it comes out 5.32 eV above the valence-band top and 1.65 eV below the conduction-band bottom, but would move towards the trapped electron's level by as much as that one is too deep. The crossing (+1/−1) doesn't depend on that, and lies 5.21 eV above the valence-band top. (−1/−2) lies 5.82 eV above the valence-band top and 1.15 eV below the conduction-band bottom. (−2/−3) lies 6.20 eV above the valence-band top and 0.76 eV below the conduction-band bottom. A missing state could only deepen the donor level.", "At a charge of +1, it has 1 B at 1.44 Å, where O had 1 B at 1.35 Å. At a charge of −1, it has 1 B at 1.52 Å, where O had 1 B at 1.35 Å (of which 1 B is now 3.47 Å away), and lies 2.9 Å off the site. At a charge of −2, with one unpaired electron and 69% of the atoms' spin on two Sm and one B, it has 1 B at 1.53 Å, where O had 1 B at 1.35 Å (of which 1 B is now 3.33 Å away), and lies 2.8 Å off the site. At a charge of −3, it has 1 B at 1.55 Å, where O had 1 B at 1.35 Å (of which 1 B is now 3.23 Å away), and lies 2.8 Å off the site, and 2 O atoms have moved 0.7 Å away from the defect's site. At a charge of 0 the defect has the trapped electron. 31% of its orbital is on one B, with 17% on one Sm, 22% in all on two O and 10% on one F nearby. The B's 2 bonds to O, of 1.33 Å, lengthen by 0.07 Å, and its bond to F, of 1.44 Å, lengthens by 0.07 Å. The B moves 0.29 Å out of the plane of those three.", "Formation energy, not settled: 0.63 eV with the Fermi level in mid-gap (−2.85 eV at the valence-band top and −1.31 eV at the conduction-band bottom), under the conditions of growth that favour the defect most, with chemical potentials, counted from the elements at 0 K, of −5.00 eV for F and −4.52 eV for O, in equilibrium with solid B₆O from the Materials Project, solid SmF₃ from the Materials Project and solid SmOF from the Materials Project. Where the energy is below zero, the defect would form until it had moved the Fermi level. The competing phases have Sm only as trivalent, so a real phase with another valence could raise the defect's least cost.", "At a charge of 0 the defect can capture a hole from the valence-band top, which frees 5.09 eV. Its luminescence isn't settled, since its levels aren't, so these numbers are only for information. The atoms then move, by 8.4 amu^½ Å in mass-weighted distance, and give 2.94 eV to phonons, so the emission peaks at 2.16 eV. Of that relaxation, 0.42 eV is the correction for the cell's size, mostly for the ions' polarisation beyond it. The motion and its forces are only those within the cell. By the forces that set off that motion, the phonons' mean energy is 74 meV, and so the Huang–Rhys factor is 40. That makes the band 1.10 eV wide at half its height in the cold, and 1.16 eV at 300 K. The two states' parabolas cross 0.40 eV up, which is the classical barrier to capture without light. Any error in HSE06's gap passes into these energies.", "At a charge of −1 at least one starting structure didn't settle, or rearranged the whole cell, and is left out.", "At a charge of −1, −2 and −3 it has moved so far that it is really an interstitial beside a vacancy. Only the nearest neighbours are listed, so longer bonds may be left out.", "The remaining notes are on the crystal's structure and ground state.", "The crystal's relaxation began in space group P1 with 20 atoms in the primitive cell, and ended within 0.03 Å of the higher symmetry of space group P-1.", "The crystal lies 10 meV per atom above another structure of this formula, one built by analogy with a form of GdBO₃, in space group C2/c."], "on_the_method": {"known_error": "Twenty donors' levels were 0.15 eV from measured ones on average, but the seven deeper than 0.1 eV were 0.4 off and the worst 1.4; formation energies were 0.5 eV off for Schottky and Frenkel pairs, nearly all in halides, and a like calculation of neutral oxygen vacancies was 0.8 eV off."}}, "run_times": {"this_property": ["Our DFT code, r²SCAN single point (20 atoms, 48 k-points): 20 s on 4 vCPUs (Intel Xeon).", "Our DFT code, HSE06 single point with band energies (20 atoms, 3×3×3 k-mesh, bands at 4 k-points): 2.5 min on 16 vCPUs (Intel Xeon).", "Our DFT code, r²SCAN single point with band energies (20 atoms, 100 k-points, bands at 4 k-points): 6 s on 16 vCPUs (AMD EPYC).", "Our DFT code, r²SCAN DFPT Γ-point phonons, permittivity and Born charges with their ground state (20 atoms, 48 k-points): 15 min on 16 vCPUs (AMD EPYC).", "pydefect, finite-size charge corrections, 30 runs: 2 to 4 s each on 4 vCPUs, summing to 75 s.", "Its runs, timed or not, include those on the perfect crystal, and any on an element, but not those behind its hull of competing phases."]}}